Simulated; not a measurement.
{"formula": "C30H28S2", "space_group": "P-1", "property": "spin–orbit splittings at the band edges", "method": {"name": "r²SCAN with spin–orbit coupling", "program": "dft", "known_error": "In our tests on 11 semiconductors with no atom heavier than tellurium, r²SCAN's split-off energies were typically 5% under the measured ones (in Carrier and Wei, arXiv:cond-mat/0403409), while its gaps are usually too narrow, and its spin splittings have had only one test against measurement (Sakano et al., arXiv:1205.3005)."}, "notes": ["The bands, and so the gap, were made self-consistent with spin–orbit coupling, with no atom moved.", "The crystal has an inversion, which with time reversal keeps every level twofold, so no band's spins are split.", "Coordinates of k are in the reciprocal axes of the conventional cell.", "The remaining notes are on the crystal's structure and ground state.", "In a crystal of molecules, the gap in r²SCAN+rVV10 was typically 35 to 45% narrower than by G₀W₀ in our tests."], "values": {"r²SCAN_gap_without_the_coupling_eV": 2.21, "r²SCAN_gap_with_the_coupling_eV": 2.21, "valence_top_at": "zone-boundary point k = (0, 0.5, 0)", "conduction_bottom_at": "zone-boundary point k = (0.5, 0, 0)", "valence_spin_splitting_meV": 0, "valence_spin_splitting_coefficient_α_eV_Å": 0, "conduction_spin_splitting_meV": 0, "conduction_spin_splitting_coefficient_α_eV_Å": 0}, "structure": {"cell": {"a": 5.959, "b": 8.033, "c": 12.714, "alpha": 87.51, "beta": 77.7, "gamma": 74.62}, "sites": [["C", "2i", 0.0405, 0.275, 0.2799], ["C", "2i", 0.0625, 0.803, 0.7871], ["C", "2i", 0.0621, 0.0411, 0.1614], ["C", "2i", 0.0852, 0.5682, 0.6648], ["C", "2i", 0.1923, 0.4329, 0.6172], ["C", "2i", 0.2732, 0.1927, 0.2911], ["C", "2i", 0.292, 0.9558, 0.1742], ["C", "2i", 0.3082, 0.271, 0.5701], ["C", "2i", 0.3118, 0.2613, 0.8943], ["C", "2i", 0.3332, 0.6442, 0.2033], ["C", "2i", 0.3523, 0.7576, 0.016], ["C", "2i", 0.3946, 0.0362, 0.2396], ["C", "2i", 0.402, 0.9646, 0.5111], ["C", "2i", 0.4169, 0.7768, 0.1245], ["C", "2i", 0.4538, 0.7916, 0.478], ["H", "2i", 0.0243, 0.0158, 0.8888], ["H", "2i", 0.1408, 0.6648, 0.2161], ["H", "2i", 0.1655, 0.7601, 0.0242], ["H", "2i", 0.2412, 0.7408, 0.7978], ["H", "2i", 0.2309, 0.3904, 0.93], ["H", "2i", 0.2465, 0.1691, 0.9502], ["H", "2i", 0.2498, 0.2593, 0.8196], ["H", "2i", 0.3285, 0.7135, 0.4883], ["H", "2i", 0.3562, 0.2521, 0.3418], ["H", "2i", 0.3793, 0.6531, 0.2812], ["H", "2i", 0.3924, 0.8586, 0.9606], ["H", "2i", 0.4173, 0.513, 0.1715], ["H", "2i", 0.4582, 0.6338, 0.979], ["H", "2i", 0.4274, 0.0237, 0.7481], ["S", "2i", 0.1494, 0.1142, 0.5736]], "relaxed_in": "r²SCAN+rVV10", "starting_structure": "a measured one from the Crystallography Open Database"}, "ground_state": {"method": "r²SCAN+rVV10", "program": "dft", "energy_above_hull_meV_per_atom": 182, "magnetic_order": "none"}, "notes_on_the_results": {"notes": ["Without the coupling, neither edge is a threefold level that lies clear of the other bands, so no split-off energy is given."]}, "run_times": {"this_property": ["r²SCAN single point, 2 runs (60 atoms): 7 s (18 k-points) and 23 s (80 k-points) on 16 vCPUs (Intel Xeon).", "r²SCAN single point with band energies, 3 runs (60 atoms, 18 k-points): from 13 s (bands at 15 k-points) to 28 s (bands at 110 k-points) on 16 vCPUs (Intel Xeon), summing to 55 s.", "r²SCAN+SOC single point with band energies (60 atoms, 18 k-points, with a search for the band edges over many further k-points): 43 s on 16 vCPUs (Intel Xeon).", "Together these used 34 vCPU-minutes."]}}